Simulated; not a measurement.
{"formula": "PdSe", "space_group": "P4_2/mbc", "property": "point defect", "of": {"defect": "Mn on Pd's site", "site": ["Pd", "8h", 0.2314, 0.3578, 0]}, "method": {"name": "r²SCAN supercell at one k-point, searched from several starting structures in PBEsol, corrected for its size, and set against HSE06's band edges", "program": "VASP 6.6.1, with our DFT code for the band edges and the permittivity, and pydefect 0.10.1 for the correction", "known_error": "Twenty-nine levels of Ti to Cu, nearly all in tetrahedral semiconductors, were 0.2 eV from measured ones on average, but both in gaps of over 3.5 eV were 0.8 too high; formation energies were 0.5 eV off for Schottky and Frenkel pairs, nearly all in halides, and a like calculation of neutral oxygen vacancies was 0.8 eV off."}, "notes": ["Charges from +3 to +1 were calculated, in a supercell of 96 atoms whose images lie 13.7 Å apart. There, at one mean-value k-point, away from Γ, VASP relaxed 19 defect structures with PBEsol, and then, with r²SCAN, the best at each charge that the defect held. A relaxation stops, often at its first step in the second functional, once it is predicted to gain under 4 meV more in the first or 8 meV in the second, and that gain is counted. One that runs out of steps may have up to 50 meV left. The size correction (after Kumagai and Oba) uses a static permittivity of 20 to 21 by axis, from our DFT code's perturbation theory with r²SCAN. That functional gives this crystal a direct gap of only 0.50 eV, so the permittivity is a rough one, from a coarse k-mesh that avoids the points of high symmetry. Of three sites it is on the one that is lowest at a charge of +3, by 0.51 and 0.78 eV in PBEsol. Its other charges were started only there, and on another site its levels may differ.", "Where Mn has a partly filled d or f shell, its levels are less sure, since r²SCAN misplaces such a shell.", "Only the nearest neighbours are listed, so longer bonds may be left out."], "caution": "Some of these results are doubtful; see the notes after them.", "structure": {"cell": {"a": 11.688, "c": 7.057}, "sites": [["Pd", "8g", 0.1128, 0.6128, 0.25], ["Pd", "8h", 0.0448, 0.1303, 0], ["Pd", "8h", 0.2314, 0.3578, 0], ["Se", "8g", 0.4036, 0.9036, 0.25], ["Se", "16i", 0.1103, 0.823, 0.2245]], "relaxed_in": "r²SCAN", "starting_structure": "a measured one from the Crystallography Open Database"}, "values": {"host_band_gap_eV": 0.92, "stable_charges": [1, 0], "further_charges_may_be_stable": true, "transition_levels": [{"charges": "+1/0", "above_valence_band_eV": null, "below_conduction_band_eV": null}], "formation_energy_with_fermi_level_at_valence_band_top_eV": {"+1": -0.17, "0": null}, "formation_energy_with_fermi_level_in_mid_gap_eV": 0.29, "growth_for_these_energies": {"favours_the_defect": "most", "chemical_potentials_from_elements_at_0_K_eV": {"Mn": -1.27, "Pd": -0.17}, "in_equilibrium_with": ["solid MnSe from the Materials Project"]}, "unpaired_electrons": {"+1": 4}}, "ground_state": {"method": "r²SCAN", "program": "our DFT code", "energy_above_hull_meV_per_atom": 0, "magnetic_order": "none"}, "notes_on_the_results": {"notes": ["Aligned by the mean electrostatic potential, HSE06's valence-band top lies 0.42 eV below r²SCAN's, and its conduction-band bottom 0.14 eV above r²SCAN's, whose gap is 0.35 eV with the supercell's settings. Unless it is said below, a deep level stays put while those edges move, so its depth changes by that edge's shift.", "The level (+1/0) isn't given: a further electron may well be held like the one before it, but this method can't show how deeply. It isn't known whether the defect can turn negative.", "At a charge of +1, with four unpaired electrons and 90% of the atoms' spin on one Mn, it has 4 Se at 2.48 to 2.53 Å and 1 Pd at 3.00 Å, where Pd had 4 Se at 2.43 to 2.47 Å, and lies 0.4 Å off the site.", "These numbers aren't settled, and are only for information. With the Fermi level at the valence-band top, the formation energy came out at 0.74 eV or less at a charge of 0. A bound isn't a run's energy, but that of the next charge with a weakly bound carrier added.", "With the Fermi level at the valence-band top, the formation energy is 2.84 eV at a charge of +3. By these runs that charge is never stable, and in a larger cell the defect may not keep it.", "Elemental Mn is taken as antiferromagnetic, body-centred cubic δ-Mn. That came out below α-Mn, the real form at room temperature, in the collinear magnetic orders that we calculated. With the Fermi level less than 0.17 eV above the valence-band top its energy is below zero, so it would form until it had pushed the Fermi level back.", "Another form of this crystal is 1 meV per atom lower, so this one may be unstable to a distortion that this supercell can't hold.", "The remaining notes are on the crystal's structure and ground state.", "In r²SCAN, a gap as narrow as this crystal's is often half the real one, or less."]}, "run_times": {"this_property": ["Our DFT code, r²SCAN single point (48 atoms, 12 k-points): 3.4 min on 4 vCPUs (AMD EPYC 7R43).", "Our DFT code, HSE06 single point with band energies (48 atoms, 4 k-points, bands at 6 k-points): 9.0 min on 32 vCPUs (AMD EPYC).", "Our DFT code, HSE06 single point (48 atoms, 4 k-points): 3.1 min on 32 vCPUs (AMD EPYC).", "Our DFT code, r²SCAN single point with band energies (48 atoms, 36 k-points, bands at 4 k-points): 2.7 min on 4 vCPUs (Intel Xeon Platinum 8259CL).", "Our DFT code, r²SCAN DFPT permittivity and Born charges with their ground state (48 atoms, 8 k-points): 33 min on 16 vCPUs (AMD EPYC).", "Our DFT code, r²SCAN DFPT Γ-point phonons with their ground state (48 atoms, 8 k-points): 13 min on one H100 GPU.", "pydefect, finite-size charge corrections, 22 runs: 2 to 3 s each on 4 vCPUs (AMD EPYC), summing to 48 s.", "Its runs, timed or not, include those on the perfect crystal, and any on an element, but not those behind its hull of competing phases."]}}